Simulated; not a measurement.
{"formula": "WO(SO4)2", "space_group": "P2_1/c", "property": "one free layer's structure and bands, and the energy to peel it off the crystal", "method": {"name": "r²SCAN+rVV10, with HSE06 for the gap that is marked so", "program": "dft", "known_error": "In our tests its exfoliation energies lay within the wide scatter of measurements for three crystals and 35% under the one measurement for a fourth, the gaps of 11 monolayers were on average a fifth narrower than tunnelling spectra give on a substrate (which itself narrows them), and the ionisation energies of three dichalcogenides were within 0.15 eV of the usual values on a substrate, so that with the narrow gaps their affinities came out 0.4 to 0.6 eV too large, while wide-gap BN's ionisation energy was 1.5 eV too small. Those tests were all without HSE06."}, "notes": ["The layer's other figures leave out spin–orbit coupling.", "The shortest contact between the crystal's layers is O–O.", "The layer was relaxed with about 14 Å of vacuum between its images, keeping its symmetry, and wasn't tested for distortions or unstable vibrations. Its cell is converged to about 0.3% by its stress, with any steps made between relaxations in fixed cells.", "The space group and the ground state are the bulk crystal's, as are the sizes of the errors in the later notes, though their warnings about the method hold for the layer too.", "The remaining notes are on the crystal's structure and ground state.", "In a wide-gap oxide of Ti, V, Nb, Ta, Mo or W, the gap in r²SCAN+rVV10 is typically 0 to 15% below the measured edge of absorption, by our tests.", "With spin–orbit coupling a gap in r²SCAN+rVV10 is usually too narrow, so it needn't be nearer the real one than the gap without."], "caution": "Some of these results are doubtful; see the notes after them.", "values": {"exfoliation_energy_meV_per_Å2": 14.8, "exfoliation_energy_meV_per_atom": 32, "layer_band_gap_eV": 4.22, "layer_gap_is_direct": true, "layer_valence_top_at": "Γ", "layer_conduction_bottom_at": "Γ", "layer_band_gap_hse06_eV": 5.45, "layer_band_gap_with_spin_orbit_eV": 4.11, "layer_ionisation_energy_eV": 9.43, "layer_electron_affinity_eV": 5.21, "layer_magnetic_order": "none", "layer_thickness_between_outermost_nuclei_Å": 6.62, "layer_strain_when_freed_percent": {"least": -0.2, "greatest": 0.6}, "layer_spacing_in_the_crystal_Å": 6.14, "shortest_contact_between_layers_Å": 2.81}, "structure": {"free_layer": {"layer_group_in_its_standard_setting": "p2_1/b11", "cell": {"a": 9.022, "b": 11.666, "gamma": 90.0}, "columns": ["element", "x", "y", "height_Å"], "atoms": [["W", 0.3243, 0.6495, -0.888], ["W", 0.8243, 0.8505, -0.888], ["W", 0.1757, 0.1495, 0.888], ["W", 0.6757, 0.3505, 0.888], ["S", 0.0003, 0.0186, -1.94], ["S", 0.5003, 0.4814, -1.94], ["S", 0.4391, 0.168, -0.447], ["S", 0.9391, 0.332, -0.447], ["S", 0.0609, 0.668, 0.447], ["S", 0.5609, 0.832, 0.447], ["S", 0.4997, 0.5186, 1.94], ["S", 0.9997, 0.9814, 1.94], ["O", 0.0159, 0.0436, -3.31], ["O", 0.5159, 0.4564, -3.31], ["O", 0.2562, 0.7004, -2.324], ["O", 0.7562, 0.7996, -2.324], ["O", 0.4939, 0.1473, -1.741], ["O", 0.9939, 0.3527, -1.741], ["O", 0.0312, 0.8927, -1.566], ["O", 0.5312, 0.6073, -1.566], ["O", 0.3384, 0.4831, -1.438], ["O", 0.8384, 0.0169, -1.438], ["O", 0.0863, 0.0933, -1.049], ["O", 0.5863, 0.4067, -1.049], ["O", 0.4452, 0.7916, -0.531], ["O", 0.9452, 0.7084, -0.531], ["O", 0.3073, 0.2489, -0.353], ["O", 0.8073, 0.2511, -0.353], ["O", 0.1344, 0.5667, -0.254], ["O", 0.6344, 0.9333, -0.254], ["O", 0.3656, 0.0667, 0.254], ["O", 0.8656, 0.4333, 0.254], ["O", 0.1927, 0.7489, 0.353], ["O", 0.6927, 0.7511, 0.353], ["O", 0.0548, 0.2916, 0.531], ["O", 0.5548, 0.2084, 0.531], ["O", 0.4137, 0.5933, 1.049], ["O", 0.9136, 0.9067, 1.049], ["O", 0.1616, 0.9831, 1.438], ["O", 0.6616, 0.5169, 1.438], ["O", 0.4688, 0.3927, 1.566], ["O", 0.9688, 0.1073, 1.566], ["O", 0.0061, 0.6473, 1.741], ["O", 0.5061, 0.8527, 1.741], ["O", 0.2438, 0.2004, 2.324], ["O", 0.7438, 0.2996, 2.324], ["O", 0.4841, 0.5436, 3.31], ["O", 0.9841, 0.9564, 3.31]], "relaxed_in": "r²SCAN+rVV10"}, "bulk_crystal": {"cell": {"a": 7.429, "b": 11.686, "c": 8.97, "beta": 124.24}, "sites": [["W", "4e", 0.1699, 0.1476, 0.2518], ["S", "4e", 0.0477, 0.6725, 0.0868], ["S", "4e", 0.3146, 0.5255, 0.6395], ["O", "4e", 0.0295, 0.7489, 0.7127], ["O", "4e", 0.059, 0.0683, 0.3919], ["O", "4e", 0.1152, 0.2124, 0.6032], ["O", "4e", 0.1481, 0.5925, 0.484], ["O", "4e", 0.2535, 0.5203, 0.7778], ["O", "4e", 0.2592, 0.6577, 0.1283], ["O", "4e", 0.2733, 0.1023, 0.0912], ["O", "4e", 0.4043, 0.1962, 0.4315], ["O", "4e", 0.4703, 0.0621, 0.7884]], "relaxed_in": "r²SCAN+rVV10", "starting_structure": "a measured one from the Crystallography Open Database"}}, "ground_state": {"method": "r²SCAN+rVV10", "program": "dft", "energy_above_hull_meV_per_atom": 0, "magnetic_order": "none"}, "notes_on_the_results": {"notes": ["Where the edges lie is less sure than the gap, since other valleys may come close.", "In HSE06, by the DFT code, at the same positions and without spin–orbit coupling, the layer's gap is 5.45 eV, direct or nearly so. The crystal's gap in HSE06 is 5.46 eV.", "In the DFT code's r²SCAN+rVV10, the layer's gap is 4.11 eV with spin–orbit coupling and 4.22 eV without. The edges weren't searched for, so the gap with it may be narrower.", "The remaining notes are on the crystal's structure and ground state.", "The ground state's band edges weren't searched for again with spin–orbit coupling, so its gap with that may be too wide."]}, "run_times": {"this_property": ["r²SCAN+rVV10 single point, 12 runs (48 atoms): from 16 s (30 k-points) to 23 s (6 k-points, cell with vacuum) on 16 vCPUs (AMD EPYC), summing to 3.9 min.", "r²SCAN+rVV10 relaxation in a fixed cell, 4 runs (48 atoms, 6 k-points, cell with vacuum): from 36 s (6 steps) to 83 s (12 steps) on 16 vCPUs (AMD EPYC), summing to 3.5 min.", "r²SCAN+rVV10 single point with band energies, 4 runs (48 atoms, 6 k-points, cell with vacuum): from 28 s (bands at 10 k-points) to 1.8 min (bands at 34 k-points) on 16 vCPUs (AMD EPYC), summing to 3.9 min.", "HSE06 single point with band energies, 2 runs (48 atoms): 33 s (12 k-points, bands at 3 k-points) and 67 s (4 k-points, bands at 1 k-point, cell with vacuum) on 32 vCPUs (AMD EPYC).", "r²SCAN+rVV10+SOC single point with band energies (48 atoms, 4 k-points, bands at 11 k-points, cell with vacuum): 2.1 min on 16 vCPUs (AMD EPYC).", "Together these used 4.5 vCPU-hours."]}}